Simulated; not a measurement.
{"formula": "LaMg3Pd2", "space_group": "P6/mmm", "property": "relaxed structure and formation energy", "method": {"name": "r²SCAN", "program": "dft", "known_error": "On alloys and other crystals with few anions or none in our tests, it missed measured formation enthalpies by 0.05 eV per atom and volumes by 1.5% on average. Its competing phases and elements may have used any of our builds. Put on one zero, their energies agreed within 0.13 meV per atom in nine of ten, but about one magnetic run in fifty ended in another state."}, "notes": ["A learned potential took the relaxation's first steps, and DFT finished it. No distortion of lower symmetry was looked for, except any that an order of spins or orbitals brings, so the crystal may be unstable against one.", "The hull is built from a list of measured and predicted phases of these elements, in the same method. Most of those were relaxed by a learned potential and then loosely by DFT, which in a few left the potential's cell as it was.", "In our tests the cohesive energies of 22 transition metals missed by 0.4 eV per atom on average, and a compound carries its elements' errors in proportion.", "The states at the Fermi level are averaged over about 0.1 eV.", "The formation energy is relative to double hcp La, hcp Mg and fcc Pd (ferromagnetic in r²SCAN, unlike the real metal; the moments lower that metal by about 10 meV per Pd atom)."], "caution": "Some of these results are doubtful; see the notes after them.", "structure": {"cell": {"a": 5.85, "c": 4.309}, "sites": [["La", "1a", 0, 0, 0], ["Mg", "3g", 0.5, 0, 0.5], ["Pd", "2c", "1/3", "2/3", 0]], "relaxed_in": "r²SCAN", "before_relaxation": {"source": "a calculated one from the Alexandria database", "space_group": "P6/mmm", "cell": {"a": 5.832, "c": 4.377}, "sites": [["La", "1a", 0, 0, 0], ["Mg", "3g", 0.5, 0, 0.5], ["Pd", "2c", "1/3", "2/3", 0]]}}, "values": {"formation_energy_eV_per_atom": -0.55, "energy_above_hull_meV_per_atom": 50, "cohesive_energy_eV_per_atom": 3.43, "band_gap_eV": 0.0, "states_at_fermi_level_per_eV_per_atom": 0.5, "unenhanced_sommerfeld_coefficient_mJ_per_K2_per_mol_of_atoms": 1.19, "density_g_per_cm3": 5.52, "volume_Å3_per_atom": 21.28, "magnetic_order": "ferromagnetic", "kind_of_order_is_decided_in_this_method": true, "net_moment_μB_per_formula_unit": 0.48, "dimensions_of_bonding": 3, "is_polar": false, "nearest_neighbours_Å": {"Mg–Pd": 2.74, "La–Pd": 3.38}, "neighbours": {"La": "6 Pd at 3.38 Å, 12 Mg at 3.63 Å and 2 La at 4.31 Å", "Mg": "4 Pd at 2.74 Å, 4 Mg at 2.92 Å and 4 La at 3.63 Å [icosahedron]", "Pd": "6 Mg at 2.74 Å, 3 La at 3.38 Å and 3 Pd at 3.38 Å"}, "lowest_mixture_of_other_formulas": [{"formula": "LaMg2Pd", "space_group": "Cmcm", "share_of_atoms": 0.667, "formation_energy_eV_per_atom": -0.54, "structure_is_from": "the Materials Project"}, {"formula": "MgPd", "space_group": "Pm-3m", "share_of_atoms": 0.333, "formation_energy_eV_per_atom": -0.717, "structure_is_from": "the Materials Project"}], "energy_above_that_mixture_meV_per_atom": 50}, "notes_on_the_results": {"notes": ["Another structure of this formula, one from Alexandria in space group P6/mmm too but with its atoms arranged differently, lies 29 meV per atom below the crystal. That structure has a formation energy of −0.579 eV per atom and 21.3 Å³ per atom, and is listed with 18 atoms in its primitive cell. On its own mesh of k-points, that structure's gap is zero in r²SCAN.", "DFT often gives a metal weak moments that the real one lacks, so this one's may not be real."]}, "run_times": {"relaxation_and_ground_state": ["The learned potential PET-MAD, first guess at the structure, which DFT may not use (6 atoms): 10 s on 4 vCPUs (AMD EPYC).", "r²SCAN single point, 9 runs: from 6 s (6 atoms, 288 k-points, light settings) to 1.9 min (12 atoms, 144 k-points, spin-polarised, light settings) on 4 vCPUs (Intel Xeon), summing to 5.4 min.", "r²SCAN relaxation, 3 runs (6 atoms): from 7 s (972 k-points, 5 steps) to 18 s (441 k-points, spin-polarised, 4 steps) on 16 vCPUs, summing to 34 s.", "r²SCAN single point with band energies (6 atoms, 972 k-points, bands at 152 k-points, spin-polarised): 16 s on 16 vCPUs (Intel Xeon).", "Together these used 36 vCPU-minutes."]}}